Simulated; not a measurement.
{"formula": "Sr3Ga3Al8", "space_group": "Immm", "property": "Bader charges", "method": {"name": "r²SCAN, with Bader's analysis of the density", "program": "our DFT code", "known_error": "In our tests on over 100 crystals, our DFT code's and VASP's mean charges of an element differed by 0.01 e in the median, and by about 0.3 e at most, in perchlorates, where our DFT code's match a calculation with all the electrons."}, "notes": ["Sites are numbered by element in the order of the structure's list, and are given only where an element's atoms differ by 0.05 e or more.", "A Bader charge is not an oxidation state: in a salt it's usually smaller, and in an alloy it also counts how the atoms share the space.", "Our own script averages the atoms' charges, and gives any maximum of the density on a bond between two like atoms of a non-metal or metalloid to those atoms.", "Electrons between the atoms, as in an electride, count as an atom's unless the density has a maximum there."], "structure": {"cell": {"a": 4.514, "b": 10.47, "c": 12.949}, "sites": [["Sr", "2a", 0, 0, 0], ["Sr", "4i", 0, 0, 0.3194], ["Ga", "2d", 0.5, 0, 0.5], ["Ga", "4h", 0, 0.2189, 0.5], ["Al", "8l", 0, 0.2701, 0.1432], ["Al", "8l", 0, 0.3704, 0.3373]], "relaxed_in": "r²SCAN", "starting_structure": "a calculated one from the Alexandria database"}, "values": {"mean_charges_e": {"Sr": 1.27, "Ga": -0.82, "Al": -0.17}, "charges_of_unlike_sites_e": {"Ga1": -0.5, "Ga2": -0.98, "Al1": -0.13, "Al2": -0.21}, "mean_basin_volumes_Å3": {"Sr": 18.9, "Ga": 25.1, "Al": 21.7}}, "ground_state": {"method": "r²SCAN", "program": "our DFT code", "energy_above_hull_meV_per_atom": 128, "magnetic_order": "none"}, "run_times": {"this_property": ["Our DFT code, r²SCAN single point with Bader charges (14 atoms, 288 k-points): 8 s on 16 vCPUs (AMD EPYC)."]}}